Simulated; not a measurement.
{"formula": "K8I3Br4", "space_group": "C2/m", "property": "relaxed structure and formation energy", "method": {"name": "r²SCAN+rVV10", "program": "dft"}, "notes": ["A learned potential took the relaxation's first steps, and DFT finished it. No distortion of lower symmetry was looked for, except any that an order of spins or orbitals brings, so the crystal may be unstable against one.", "The values with spin–orbit coupling rest on a further run, with no atom moved and the spins started along c. All the others leave it out.", "A label such as K1 counts that element's sites, in the structure's order.", "The formation energy is relative to bcc K, solid I₂ and solid Br₂.", "Our list of phases has no other structure of this formula, so none was compared.", "Its gap is called direct or indirect in the zone of the magnetic cell, which is twice as large as the crystal's primitive cell and folds its bands.", "r²SCAN+rVV10 can choose the wrong magnetic order, or give one to a crystal that really has none."], "structure": {"cell": {"a": 13.536, "b": 13.543, "c": 9.568, "beta": 134.92}, "sites": [["K", "4g", 0, 0.2563, 0], ["K", "4h", 0, 0.2523, 0.5], ["K", "4i", 0.2575, 0, 0.5117], ["K", "4i", 0.2596, 0, 0.0064], ["I", "2a", 0, 0, 0], ["I", "4e", 0.25, 0.25, 0], ["Br", "2b", 0, 0.5, 0], ["Br", "2d", 0, 0.5, 0.5], ["Br", "4f", 0.25, 0.25, 0.5]], "relaxed_in": "r²SCAN+rVV10", "before_relaxation": {"source": "a calculated one from the Alexandria database", "space_group": "C2/m", "cell": {"a": 13.848, "b": 13.86, "c": 9.776, "beta": 134.82}, "sites": [["K", "4g", 0, 0.2557, 0], ["K", "4h", 0, 0.2543, 0.5], ["K", "4i", 0.2583, 0, 0.511], ["K", "4i", 0.2613, 0, 0.0102], ["I", "2a", 0, 0, 0], ["I", "4e", 0.25, 0.25, 0], ["Br", "2b", 0, 0.5, 0], ["Br", "2d", 0, 0.5, 0.5], ["Br", "4f", 0.25, 0.25, 0.5]]}}, "values": {"formation_energy_eV_per_atom": -1.691, "energy_above_hull_meV_per_atom": 42, "cohesive_energy_eV_per_atom": 2.87, "band_gap_eV": 0.44, "gap_is_direct": false, "least_direct_gap_eV": 0.73, "density_g_per_cm3": 2.71, "volume_Å3_per_atom": 41.4, "magnetic_order": "antiferromagnetic", "kind_of_order_is_decided_in_this_method": true, "net_moment_μB_per_formula_unit": 0.0, "formation_energy_with_spin_orbit_eV_per_atom": -1.684, "band_gap_with_spin_orbit_eV": 0.44, "dimensions_of_bonding": 3, "is_polar": false, "nearest_neighbours_Å": {"K–Br": 3.3, "K–I": 3.39}, "neighbours": {"K1": "3 Br (1 at 3.30 and 2 at 3.39 Å) and 3 I (2 at 3.39 and 1 at 3.47 Å) [KBr₃I₃ octahedron]", "K2": "3 Br (1 at 3.35 and 2 at 3.38 Å) and 2 I at 3.39 Å [KBr₃I₂ square pyramid]", "K3": "4 Br (1 at 3.31, 1 at 3.36 and 2 at 3.39 Å) and 1 I at 3.47 Å [KBr₄I square pyramid]", "K4": "2 Br at 3.30 and 3.35 Å and 3 I (2 at 3.39 and 1 at 3.47 Å) [KBr₂I₃ square pyramid]", "I1": "6 K at 3.47 Å", "I2": "6 K at 3.39 Å", "Br1": "6 K (4 at 3.30 and 2 at 3.31 Å)", "Br2": "6 K (4 at 3.35 and 2 at 3.36 Å)", "Br3": "6 K (2 at 3.38 and 4 at 3.39 Å)"}, "lowest_mixture_of_other_formulas": [{"formula": "KBr", "space_group": "Fm-3m", "share_of_atoms": 0.533, "formation_energy_eV_per_atom": -1.979, "structure_is_from": "the Materials Project"}, {"formula": "KI", "space_group": "Fm-3m", "share_of_atoms": 0.4, "formation_energy_eV_per_atom": -1.693, "structure_is_from": "the Materials Project"}, {"formula": "K", "share_of_atoms": 0.067}], "energy_above_that_mixture_meV_per_atom": 42}, "notes_on_the_results": {"notes": ["The hull is built from a list of measured and predicted phases of these elements, in the same method. Most of those were relaxed by a learned potential and then loosely by DFT, which in a few left the potential's cell as it was. Unlike the crystal, the competing phases and elements weren't searched for opposed orders of spins that no one atom holds, which could lower some of them.", "Each spin is spread over several atoms or lies between them. The spin density's absolute value adds up to 0.92 μB per formula unit, and the moments within atomic spheres, without their signs, to 0.10. The state that counts as parallel spins has a net moment of 1.00 μB per formula unit."], "on_the_method": {"known_error": "On compounds with a large volume per atom in our tests, it missed measured formation enthalpies by 0.06 eV per atom and volumes by 1.7% on average. Its competing phases and elements may have used any of our builds. Put on one zero, their energies agreed within 0.13 meV per atom in nine of ten, but about one magnetic run in fifty ended in another state."}}, "run_times": {"relaxation_and_ground_state": ["The learned potential PET-MAD, first guess at the structure, which DFT may not use (15 atoms): 11 s on 4 vCPUs (AMD EPYC).", "r²SCAN+rVV10 single point (15 atoms, 16 k-points, spin-polarised): 31 s on 4 vCPUs (Intel Xeon).", "r²SCAN+rVV10 single point, 10 runs (light settings): from 9 s (15 atoms, 48 k-points) to 43 s (15 atoms, 48 k-points, spin-polarised) on 16 vCPUs (Intel Xeon), summing to 3.5 min.", "r²SCAN+rVV10 relaxation, 5 runs (15 atoms): from 16 s (4×4×4 k-mesh, 4 steps) to 60 s (4×4×4 k-mesh, spin-polarised, 6 steps) on 16 vCPUs, summing to 2.5 min.", "r²SCAN+rVV10 single point, 18 runs (spin-polarised, light settings): from 27 s (15 atoms, 32 k-points) to 4.0 min (30 atoms, 16 k-points) on 4 vCPUs (Intel Xeon), summing to 26 min.", "r²SCAN+rVV10 single point, 6 runs (30 atoms, 72 k-points, spin-polarised): 49 s to 2.7 min each on 16 vCPUs (Intel Xeon), summing to 8.3 min.", "r²SCAN+rVV10 relaxation (30 atoms, 72 k-points, spin-polarised, 2 steps): 1.9 min on 16 vCPUs (Intel Xeon).", "r²SCAN+rVV10 single point with band energies, 3 runs (30 atoms, spin-polarised): from 52 s (16 k-points, bands at 10 k-points) to 3.2 min (72 k-points, bands at 44 k-points) on 16 vCPUs (Intel Xeon), summing to 5.8 min.", "r²SCAN+rVV10+SOC single point with band energies (30 atoms, 16 k-points, bands at 10 k-points): 19 min on 16 vCPUs (Intel Xeon).", "Together these used 13 vCPU-hours."]}}